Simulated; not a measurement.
{"formula": "BaGe(PO4)2", "space_group": "C2/m", "property": "point defect", "of": {"defect": "F on O's site", "site": ["O", "4i", 0.3174, 0, 0.8794]}, "method": {"name": "HSE06 supercell at one k-point, with the atoms held where r²SCAN left them after a search in PBEsol, and corrected for its size", "program": "VASP 6.6.1, with our DFT code for the band gap and the permittivities, and pydefect 0.10.1 for the correction", "known_error": "Twenty donors' levels were 0.13 eV from measured ones on average, but the eight deeper than 0.1 eV were 0.3 off and the worst 1.2."}, "notes": ["Only the nearest neighbours are listed, so longer bonds may be left out.", "The remaining notes are on the crystal's structure and ground state.", "The gap in r²SCAN is typically 20 to 30% too narrow, by our tests."], "caution": "Some of these results are doubtful; see the notes after them.", "structure": {"cell": {"a": 7.978, "b": 5.091, "c": 7.735, "beta": 95.07}, "sites": [["Ba", "2a", 0, 0, 0], ["Ge", "2c", 0, 0, 0.5], ["P", "4i", 0.3694, 0, 0.696], ["O", "4i", 0.2291, 0, 0.5493], ["O", "4i", 0.3174, 0, 0.8794], ["O", "8j", 0.0189, 0.253, 0.3244]], "relaxed_in": "r²SCAN", "starting_structure": "a measured one from the Crystallography Open Database"}, "values": {"host_band_gap_eV": 6.54, "stable_charges": [1, -1], "transition_levels": [{"charges": "+1/-1", "above_valence_band_eV": 4.38, "below_conduction_band_eV": 2.16}]}, "ground_state": {"method": "r²SCAN", "program": "our DFT code", "energy_above_hull_meV_per_atom": 0, "magnetic_order": "none"}, "notes_on_the_results": {"notes": ["Charges from +1 to −1 were calculated, in a supercell of 96 atoms whose images lie 10.6 Å apart. There, at one mean-value k-point, away from Γ, VASP relaxed 13 defect structures with PBEsol, and then, with r²SCAN, the best at each charge that the defect held. A relaxation stops, often at its first step in the second functional, once it is predicted to gain under 4 meV more in the first or 8 meV in the second, and that gain is counted. One that runs out of steps may have up to 50 meV left. The size correction (after Kumagai and Oba) uses a static permittivity of 7.1 to 10.5 by axis. Of three sites it is on the one that is lowest at a charge of +1, by 0.28 and 0.37 eV in PBEsol. Its other charges were started only there, and on another site its levels may differ.", "VASP then ran HSE06 on three of the defect's structures and on the perfect cell, with the atoms held. Those are the states that were stable in r²SCAN or might become so, and the hybrid hasn't tested any other charge. The valence-band top is the perfect cell's highest level, moved by r²SCAN's step from its k-point to the true top, and the gap of 6.5 eV is HSE06's by our DFT code.", "As the Fermi level rises through the gap, the defect's charge goes from +1 to −1. (+1/−1) lies 4.38 eV above the valence-band top and 2.16 eV below the conduction-band bottom. It takes more than one electron at once (negative U), and there the charge 0 lies 0.90 eV higher.", "Counting from the valence-band top, the study from r²SCAN's energies, in the same gap, has (+1/−1) at 4.28 eV.", "At a charge of +1, it has 1 P at 1.60 Å, where O had 1 P at 1.51 Å. At a charge of −1, it has 3 Ba at 2.57 to 2.73 Å, 5 O at 2.73 to 3.00 Å and 2 P at 2.88 to 2.94 Å, where O had 1 P at 1.51 Å, and lies 1.4 Å off the site.", "HSE06 often makes so wide a gap too narrow, by a few tenths of an eV or, in the widest, by over 2 eV, so levels may lie further from one edge or both than is given, and one just inside the true gap may be missed."]}, "run_times": {"this_property": ["Our DFT code, r²SCAN single point (12 atoms, 64 k-points): 8 s on 4 vCPUs (AMD EPYC).", "Our DFT code, HSE06 single point with band energies (12 atoms, 36 k-points, bands at 2 k-points): 40 s on 16 vCPUs (AMD EPYC).", "Our DFT code, r²SCAN single point with band energies (12 atoms, 147 k-points, bands at 4 k-points): 11 s on 4 vCPUs (AMD EPYC).", "Our DFT code, r²SCAN DFPT Γ-point phonons, permittivity and Born charges with their ground state (12 atoms, 64 k-points, further k-points of its own for the field's response): 19 s on 16 vCPUs (AMD EPYC).", "pydefect, finite-size charge corrections, 14 runs: 2 to 4 s each on 4 vCPUs, summing to 36 s.", "Its runs, timed or not, include those on the perfect crystal, and the semilocal search for the defect's structures."]}}